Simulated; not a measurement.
{"material": "amorphous Hf₅₆Ta₂₇Al₁₇ oxide", "nominal_atomic_percent": {"Al": 5.57, "Hf": 18.36, "O": 67.21, "Ta": 8.85}, "how_its_cells_were_made": "The learned potential PET-MAD-S 1.6 cooled 6 melts of about 98 atoms (starting temperature 4300 to 4500 K) at 96 to 99 K/ps, with its pressure corrected to DFT's, to 45% of their starting temperature, and then to 300 K in a few ps. VASP, in r²SCAN+rVV10 without spin, then relaxed each glass's atoms and volume at 0 K. Springs kept the hot anions from pairing. So fast a quench leaves more disorder than a real glass has, and the composition may really crystallise or unmix.", "cell": "Number 4 of 6. One cell's values scatter about the glass's.", "atoms_in_the_cell": {"Al": 5, "Hf": 18, "O": 66, "Ta": 9}, "structure": {"method": "A learned potential's quench, last relaxed in r²SCAN+rVV10 by our DFT code.", "cubic_cell_side_angstrom": 10.869, "positions_angstrom": {"Al": [[8.23, 2.18, 0.65], [5.33, 3.63, 0.21], [3.23, 6.81, 4.83], [7.37, 4.7, 2.09], [4.73, 6.27, 1.65]], "Hf": [[4.42, 6.71, 9.68], [9.82, 9.16, 3.45], [3.38, 1.9, 5.85], [0.61, 9.77, 0.57], [3.35, 4.81, 7.0], [2.0, 4.57, 10.83], [6.94, 9.33, 7.64], [5.82, 4.06, 4.69], [0.22, 6.67, 5.68], [10.39, 4.12, 2.82], [9.98, 6.61, 0.51], [10.82, 3.42, 6.15], [8.78, 1.26, 8.53], [3.12, 9.88, 8.71], [9.67, 4.36, 8.84], [4.32, 9.67, 1.18], [1.91, 7.16, 2.2], [0.36, 1.04, 3.9]], "O": [[1.6, 10.73, 9.98], [3.77, 3.52, 1.18], [1.76, 2.55, 10.66], [6.93, 0.59, 7.98], [9.08, 10.1, 7.21], [8.07, 9.32, 2.5], [7.37, 1.18, 2.03], [2.89, 1.44, 7.95], [6.01, 7.65, 8.58], [8.3, 7.73, 0.51], [7.64, 4.71, 8.63], [9.58, 10.49, 0.41], [0.04, 4.91, 4.62], [10.81, 8.29, 10.12], [4.44, 0.23, 5.7], [3.58, 0.7, 1.86], [4.2, 2.89, 3.9], [5.11, 9.64, 3.01], [2.91, 5.06, 9.15], [2.2, 6.32, 6.37], [0.34, 9.91, 4.86], [0.6, 3.2, 8.28], [0.76, 5.49, 1.77], [9.17, 0.28, 4.07], [3.01, 6.16, 0.72], [9.15, 2.8, 7.33], [4.24, 5.39, 5.21], [6.88, 5.29, 5.91], [3.06, 8.08, 9.3], [1.83, 9.99, 7.21], [5.24, 2.38, 9.85], [2.34, 1.22, 4.2], [5.08, 10.07, 8.25], [9.3, 6.42, 9.38], [9.26, 2.69, 10.0], [6.66, 2.04, 4.77], [0.11, 5.02, 10.31], [2.39, 8.94, 1.29], [2.02, 3.46, 6.13], [5.01, 5.57, 7.97], [10.79, 8.05, 1.85], [6.16, 10.13, 0.25], [5.33, 5.37, 0.07], [0.37, 10.59, 2.4], [5.85, 5.31, 2.71], [0.38, 1.28, 6.03], [1.56, 7.26, 4.17], [9.98, 2.67, 4.36], [6.99, 3.51, 0.83], [10.7, 0.62, 8.48], [7.77, 3.88, 3.59], [9.4, 2.57, 1.95], [8.22, 9.32, 9.35], [4.04, 10.83, 10.32], [3.72, 6.87, 3.04], [10.35, 5.23, 7.07], [6.71, 9.25, 5.67], [10.82, 8.2, 7.19], [4.96, 7.79, 0.68], [8.13, 7.51, 7.34], [8.99, 5.35, 1.74], [3.99, 8.27, 5.46], [4.7, 3.26, 6.43], [1.17, 2.8, 2.6], [9.71, 7.62, 4.61], [7.58, 1.01, 10.3]], "Ta": [[5.77, 0.62, 9.63], [6.85, 6.0, 7.61], [1.4, 1.68, 9.06], [3.07, 2.28, 2.54], [7.97, 9.56, 0.67], [5.08, 9.6, 4.86], [8.09, 1.83, 3.6], [9.56, 8.12, 8.61], [0.09, 10.33, 6.68]]}}, "density": {"method": "The volume that VASP's r²SCAN+rVV10 gave after the learned potential's quench.", "known_error": "It was 4% from the measured density (root mean square) in 45 oxide glasses and dense films.", "g_per_cm3": 7.8}, "thermal_conductivity": {"method": "Calculated by the harmonic theory of Allen and Feldman, in r²SCAN+rVV10 without spin, by our plane-wave PAW DFT code. That relaxed the cell's atoms again at its volume, to 0.003 eV/Å, and found its force constants by perturbation theory, at 500 eV and Γ. They were interpolated to 4×4×4 wavevectors, with the long-ranged forces of the Born charges. A mode's diffusivity sums its couplings to the others by the heat flux, and we gave that sum's delta function a Gaussian's standard deviation of 1.2 meV, which is four spacings of the lower half of the modes. The modes have Bose–Einstein statistics, and the structure is frozen at every temperature. Anharmonicity, the long free paths of sound waves, any electrons' heat and a film's interfaces are left out.", "known_error": "It usually reads low, and it failed its check on films. For about 55 bulk oxide glasses at room temperature, it gave a median 0.8 of the measured value, and 0.65 to 1.1 for eight in ten. About a quarter of those were measured as diffusivities, which we multiplied by our own heat capacities. For 19 oxide and nitride films the median was 0.8 too, but that range was 0.5 to 1.6, and it predicted the changes between one laboratory's films no better than assuming none. In–Zn and In–Ga–Zn oxides read 0.45 to 0.75, and no oxide of Hf or Zr could be checked. Other temperatures are nearly unchecked, and the cold values can be much lower still, as Si₃N₄'s was at 100 K.", "at_300_k_w_per_m_k": 0.707, "along_x_y_and_z_at_300_k_w_per_m_k": [0.701, 0.718, 0.701], "by_temperature_w_per_m_k": {"100 K": 0.349, "150 K": 0.477, "200 K": 0.576, "250 K": 0.651, "300 K": 0.707, "400 K": 0.781, "500 K": 0.824, "600 K": 0.85}}, "dielectric_response": {"method": "Perturbation theory in r²SCAN+rVV10 by our DFT code, on a shifted 2×2×2 mesh, with the ions' part from the harmonic modes at Γ. One soft mode can dominate that part in a cell.", "known_error": "These weren't themselves checked against measurements. In 356 oxide cells both constants were a median 2% above those of a method in VASP, whose static constant erred by about 25% against measured oxides. That one was 1.6 to 1.8 times too high for five of nine films with much La or Zr, and only 0.4 to 0.6 of the four highest measured constants, those of Nb₂O₅, SrTa₂O₆, LaLuO₃ and a bismuth borate.", "electronic_dielectric_constant": 3.93, "static_dielectric_constant": 14.3, "mean_born_charges_e": {"Al": 2.99, "Hf": 5.02, "O": -2.31, "Ta": 5.22}}, "run_times": ["r²SCAN+rVV10 relaxation, perturbation theory with a field and Allen–Feldman sums in our DFT code (98 atoms): 894 s on 16 vCPUs (AMD EPYC)."]}